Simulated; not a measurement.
{"formula": "La6PtSn2", "space_group": "P-62m", "property": "plasma frequency and Fermi velocity", "method": {"name": "r²SCAN", "program": "The DFT code and BoltzTraP2 26.3.1", "known_error": "In our tests on 28 metals, its plasma frequencies missed the measured ones by 13% in the median and were mostly too high, most of all in the magnets Fe and FeSn, at 1.7 and 2.6 times the measured."}, "notes": ["BoltzTraP2 interpolated the bands from 737 irreducible k-points. The sums over the Fermi surface are at 300 K, without spin–orbit coupling, averaged over magnetic domains. The plasma frequency is Drude's, unscreened. All electrons are taken to have one mean free path λ, which isn't calculated. Correlations that make electrons heavier are left out.", "These are the figures of the magnetic order that is given, and can change much with that order.", "The remaining notes are on the crystal's structure and ground state.", "r²SCAN can give a metal moments that are too large, or that the real one lacks, and can choose the wrong order."], "caution": "The crystal's structure or ground state is in some doubt; see the notes after the results.", "structure": {"cell": {"a": 8.725, "c": 4.403}, "sites": [["La", "3f", 0.4105, 0, 0], ["La", "3g", 0.7588, 0, 0.5], ["Pt", "1a", 0, 0, 0], ["Sn", "2d", "1/3", "2/3", 0.5]], "relaxed_in": "r²SCAN", "starting_structure": "a calculated one from the Alexandria database"}, "values": {"plasma_frequency_eV": 1.42, "rms_fermi_velocity_1e5_m_per_s": 1.65, "resistivity_times_mean_free_path_1e-16_ohm_m2": 44.3, "lowest_plasma_frequency_eV": 1.19, "highest_plasma_frequency_eV": 1.79, "resistivity_times_mean_free_path_along_best_axis_1e-16_ohm_m2": 29.4, "resistivity_times_mean_free_path_along_worst_axis_1e-16_ohm_m2": 59.5}, "ground_state": {"method": "r²SCAN", "program": "dft", "energy_above_hull_meV_per_atom": 32, "magnetic_order": "antiferromagnetic", "kind_of_order_is_decided_in_this_method": false}, "notes_on_the_results": {"notes": ["The plasma frequency is 1.19 eV in the ab plane and 1.79 along c, with a root mean square of 1.42. On their own k-mesh, these sums have 0.91 states per eV and atom at the Fermi level.", "The resistivity times λ is 59.5 × 10⁻¹⁶ Ω m² in the ab plane and 29.4 along c, with a harmonic mean of 44.3.", "The remaining notes are on the crystal's structure and ground state.", "The magnetic order is undecided, since the lowest states are too close to rank with confidence.", "In its magnetic order, a distortion shifts atoms by up to 0.02 Å, which is averaged out in the structure that is given."]}, "run_times": {"this_property": ["r²SCAN single point with band energies, 8 runs (18 atoms, 198 k-points, spin-polarised): from 2.4 min (bands at 46 k-points) to 8.4 min (bands at 368 k-points) on 16 vCPUs, summing to 44 min.", "BoltzTraP2, band interpolation and Boltzmann transport, 4 runs (18 atoms, 26 bands): from 4 s (46 irreducible k-points) to 7 s (737 irreducible k-points) on 4 vCPUs (AMD EPYC), summing to 20 s.", "Together these used 12 vCPU-hours."]}}